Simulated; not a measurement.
{"formula": "MgF2", "space_group": "P4_2/mnm", "property": "point defect", "of": {"defect": "F vacancy"}, "method": {"name": "r²SCAN supercell at one k-point, searched from several starting structures in PBEsol, corrected for its size, and set against HSE06's band edges, with the energies of the states that are stable or nearly so from a larger supercell of 192 atoms", "program": "VASP 6.6.1, with our DFT code for the band edges and the permittivity, and pydefect 0.10.1 for the correction", "known_error": "Seven anion vacancies' levels were 0.6 eV from measured ones on average; formation energies were 0.5 eV off for Schottky and Frenkel pairs, nearly all in halides, and a like calculation of neutral oxygen vacancies was 0.8 eV off; those tests had no larger supercell."}, "notes": ["Charges from +1 to −1 were calculated, in a supercell of 78 atoms whose images lie 9.7 Å apart. There, at one mean-value k-point, away from Γ, VASP relaxed six defect structures with PBEsol, and then, with r²SCAN, the best at each charge that the defect held. A relaxation stops, often at its first step in the second functional, once it is predicted to gain under 4 meV more in the first or 8 meV in the second, and that gain is counted. One that runs out of steps may have up to 50 meV left. The size correction (after Kumagai and Oba) uses a static permittivity of 4.6 to 5.4 by axis.", "The remaining notes are on the crystal's structure and ground state.", "The gap of a halide in r²SCAN is typically 25 to 35% too narrow, by our tests."], "caution": "Some of these results are doubtful; see the notes after them.", "structure": {"cell": {"a": 4.622, "c": 3.046}, "sites": [["Mg", "2a", 0, 0, 0], ["F", "4f", 0.3029, 0.3029, 0]], "relaxed_in": "r²SCAN", "starting_structure": "a measured one from the Crystallography Open Database"}, "values": {"host_band_gap_eV": 9.47, "stable_charges": [1, 0, -1], "transition_levels": [{"charges": "+1/0", "above_valence_band_eV": 6.96, "below_conduction_band_eV": 2.51}, {"charges": "0/-1", "above_valence_band_eV": 8.29, "below_conduction_band_eV": 1.19}], "formation_energy_with_fermi_level_at_valence_band_top_eV": {"+1": -5.42, "0": 1.54, "-1": 9.83}, "formation_energy_with_fermi_level_in_mid_gap_eV": -0.68, "growth_for_these_energies": {"favours_the_defect": "most", "chemical_potentials_from_elements_at_0_K_eV": {"F": -5.75}, "in_equilibrium_with": ["elemental Mg"]}, "opposite_growth": {"chemical_potentials_from_elements_at_0_K_eV": {"F": -1.09}, "in_equilibrium_with": ["F₂ gas at 1000 K and 1 bar"], "adds_to_formation_energy_eV": 4.66}, "unpaired_electrons": {"+1": 0, "0": 1, "-1": 0}, "capture_of_a_carrier": {"charge_before": 0, "captures": "hole", "zero_phonon_line_eV": 6.96, "relaxation_energy_eV": 2.1, "mean_phonon_energy_meV": 52, "huang_rhys_factor": 40.8, "classical_barrier_to_nonradiative_capture_eV": 2.81, "emission_peak_if_radiative_eV": 4.86, "emission_width_at_300_K_eV": 0.89}}, "ground_state": {"method": "r²SCAN", "program": "our DFT code", "energy_above_hull_meV_per_atom": 0, "magnetic_order": "none"}, "notes_on_the_results": {"notes": ["Aligned by the mean electrostatic potential, HSE06's valence-band top lies 1.12 eV below r²SCAN's, and its conduction-band bottom 0.31 eV above r²SCAN's, whose gap is 8.04 eV with the supercell's settings. Unless it is said below, a deep level stays put while those edges move, so its depth changes by that edge's shift.", "With r²SCAN, VASP also relaxed the states that are stable or nearly so in a larger supercell, of 192 atoms whose images lie 13.1 Å apart, and corrected them likewise. That changed their energies by +0.01 eV at +1, 0.00 eV at 0 and −0.01 eV at −1. The results include those changes, while the structures, the relaxation that follows a capture and any other state's energy are the first cell's. Counting from the valence-band top, the first cell alone gave (+1/0) at 6.97 eV; (0/−1) at 8.29 eV.", "At a charge of +1, its 3 nearest Mg (at first 1.99 Å away) move about 0.25 Å outwards. At a charge of 0, with one unpaired electron and 55% of the atoms' spin on three Mg and one F, its 3 nearest Mg (at first 1.99 Å away) move by under 0.05 Å on average. At a charge of −1, its 3 nearest Mg (at first 1.99 Å away) move about 0.2 Å inwards.", "At a charge of 0 the defect can capture a hole from the valence-band top, which frees 6.96 eV. The atoms then move, by 3.2 amu^½ Å in mass-weighted distance, and give 2.10 eV to phonons, so the emission peaks at 4.86 eV. Of that relaxation, 0.68 eV is the correction for the cell's size, mostly for the ions' polarisation beyond it. The motion and its forces are only those within the cell. By the forces that set off that motion, the phonons' mean energy is 52 meV, and so the Huang–Rhys factor is 41. That makes the band 0.77 eV wide at half its height in the cold, and 0.89 eV at 300 K. The two states' parabolas cross 2.8 eV up, which is the classical barrier to capture without light. Any error in HSE06's gap passes into these energies. Stiff modes rule the phonons' mean energy, so the Huang–Rhys factor is a lower bound. The hole is taken from its band's edge, though by this method it first traps itself in this crystal, by 1.42 eV, which would lower the zero-phonon line by as much. In our tests in GaN, this method's emission peaks were 0.15 to 0.9 eV too low.", "F₂ is taken as no richer than at 1000 K and 1 bar, and all else is at 0 K. With the Fermi level less than 5.42 eV above the valence-band top its energy is below zero, so it would form until it had pushed the Fermi level back.", "HSE06 often makes so wide a gap too narrow, by a few tenths of an eV or, in the widest, by over 2 eV, so levels may lie further from one edge or both than is given, and one just inside the true gap may be missed. The edges' error also passes into the formation energies of charged states, and of those with a shallow or localised carrier."]}, "run_times": {"this_property": ["Our DFT code, r²SCAN single point (6 atoms, 128 k-points): 5 s on 4 vCPUs (Intel Xeon).", "Our DFT code, HSE06 single point with band energies (6 atoms, 108 k-points, bands at 3 k-points): 8 s on 16 vCPUs (Intel Xeon).", "Our DFT code, r²SCAN single point with band energies (6 atoms, 490 k-points, bands at 4 k-points): 4 s on 4 vCPUs (AMD EPYC 9R45).", "Our DFT code, r²SCAN DFPT Γ-point phonons, permittivity and Born charges with their ground state (6 atoms, 128 k-points, 128-point k-mesh for the density and further k-points of its own for the field's response): 30 s on 4 vCPUs (Intel Xeon).", "pydefect, finite-size charge corrections, 9 runs: 2 to 3 s each on 4 vCPUs, summing to 21 s.", "Its runs, timed or not, include those on the perfect crystal, and any on an element, but not those behind its hull of competing phases."]}}